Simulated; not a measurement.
{"material": "amorphous SiO₂/largely crystalline HfO₂ with an oxide layer of 50% C and 50% Y", "family": "dipole layers between amorphous silica and largely crystalline hafnia", "design": {"dopant": "Y", "codopant": "C", "share": 50}, "added_cations_1e14_per_cm2": {"C": 3.63, "Y": 3.63}, "method": "Learned potentials made this structure. NEP89 quenched the two films, and PET-MAD relaxed them, and then, with every mass set to 25 u, melted the middle of the stack at 5000 K, held it at 3200 K for 4.5 ps, cooled it to 1400 K in 9 ps and then to 100 K, and relaxed it. r²SCAN at 500 eV (PAW, Γ point, dipole correction) then relaxed it for up to 12 steps, towards 0.12 eV/Å. Atoms tagged 0 stayed where the potentials put them, and those tagged 2 moved as one body. The undoped stacks' and crystalline oxides' values were calculated beforehand in the DFT code, with the same PAW files. A threshold shift is the vacuum step of a blank, which is the same stack with a layer of HfO₂, less this stack's. In trials with C alone, no chain of bonds joined the silica to the hafnia in 12 of 16 cells. The shift of such a cell is that of two separate faces with the oxide between them, and not of a bonded gate stack. About half of the carbon was free CO₂.", "check_against_measurements": "This method missed its check: for six elements, differences between mean shifts were 0.32 V off, where 0.25 was allowed and predicting no change gives 0.44. That supports a large change's direction, and not its size. The other quantities are unchecked. No measured shift was compared for C. Measured with Y alone, in other stacks: −0.14 V for 0.1 nm of its oxide, and −0.22 V for 0.7 nm (Zheng et al., IEEE Transactions on Electron Devices, 2022).", "limits": "There is no silicon channel, gate metal or fixed charge, and the layer was put at the interface by hand. The potentials have no explicit long-range electrostatics. PET-MAD's energies favour large dipoles more than r²SCAN's do, so it probably exaggerates differences between layers. The slab's free faces can set its gap. The melt's height is fixed by an assumed volume for each oxide, which the added thickness mostly repeats.", "note": "This is one small glass. Its step scatters from glass to glass by 0.6 to 1.2 V, depending on the layer, so only the mean of many is a prediction. A state's shares are as the DFT code divides it among the atoms, and another division would give other shares.", "zero_of_the_shifts": "The blank only adds HfO₂ to HfO₂, which should shift nothing, yet its vacuum step lies 0.26 ± 0.05 V from that of the stack with no layer, for an unknown cause. So the zero of these shifts is unsure by about that much, and those from the blank were mostly more negative than the measured ones.", "threshold_shift_of_all_cells_V": {"mean": -0.481, "standard_error": 0.088, "cells": 124, "mean_from_the_stack_with_no_layer": -0.215}, "r2SCAN": {"vacuum_step_hafnia_less_silica_eV": -0.976, "slab_gap_eV": 4.222, "highest_filled_state_shares": {"O": 0.94, "Si": 0.0, "Hf": 0.02, "C": 0.0, "Y": 0.03}, "lowest_empty_state_shares": {"O": 0.4, "Si": 0.0, "Hf": 0.59, "C": 0.0, "Y": 0.0}, "threshold_shift_V": -0.031, "largest_force_left_eV_per_angstrom": 0.087, "dopants": {"C": {"effective_coordination_number": 2.43, "oxygen_bond_angstrom": 1.221, "share_of_its_oxygens_on_Si": 0.1, "share_of_its_oxygens_on_Hf": 0.2}, "Y": {"effective_coordination_number": 5.0, "oxygen_bond_angstrom": 2.236, "share_of_its_oxygens_on_Si": 0.19, "share_of_its_oxygens_on_Hf": 0.5}}, "Si_O_Si_bridges": 46, "oxygens_on_one_Si": 4, "O_O_bonds": 0}, "structure_from_the_learned_potentials": {"cell_angstrom": [10.5, 10.5, 30.0], "elements": "O Si O Si O O O O O O Si O Si O O O O Si O Si O O O Si O O Si O O O O Si Si Si O O Si O Si O O O O O O O Si Si Si O Si O Si Si O Si O O O O Si O Si Si O O O O O O Si O O Hf O O Hf Hf Hf Hf O Hf O O Hf O Hf Hf Hf Hf O Hf O O O Hf O O Hf Hf O O O O O O O O O O O Hf Hf O O O O O Hf O Hf Hf O Hf Hf O O O Hf O O O O O O O Hf O O O O O O O O O O C O O Y Y Y O O C O O C C O O O O O Y", "tags": "0111001110100100101001000110011000001110001100011101000001111011111110112112122221121222211112211221122221221212112122212112111222211211111212111111111111111111111111", "positions_angstrom": [[3.092, 1.121, 7.686], [0.784, 7.708, 11.968], [5.294, 5.863, 9.959], [5.437, 9.36, 12.317], [2.183, 6.984, 5.895], [3.866, 6.94, 7.936], [1.65, 2.294, 9.624], [10.476, 7.494, 10.565], [2.098, 1.107, 11.902], [9.058, 6.115, 8.604], [2.588, 10.19, 11.233], [5.565, 9.463, 7.528], [1.804, 0.98, 8.652], [0.109, 4.95, 10.175], [3.583, 2.873, 5.872], [0.832, 9.074, 6.534], [8.739, 0.92, 10.215], [8.568, 6.41, 7.094], [2.14, 10.246, 9.659], [7.041, 9.083, 8.09], [3.903, 4.361, 8.169], [8.048, 7.05, 13.849], [1.005, 6.893, 8.207], [4.42, 4.039, 6.655], [9.868, 6.897, 6.205], [5.642, 7.864, 11.67], [7.262, 0.185, 10.435], [9.535, 0.22, 5.526], [8.294, 2.97, 8.155], [0.102, 2.878, 11.73], [4.165, 10.022, 11.513], [8.001, 0.454, 6.058], [0.483, 0.132, 6.26], [3.167, 1.306, 6.081], [6.786, 10.088, 5.32], [8.024, 4.979, 6.471], [2.668, 5.386, 11.659], [6.67, 5.492, 12.228], [7.912, 5.546, 13.238], [7.524, 7.674, 7.336], [7.779, 2.079, 5.88], [0.487, 0.898, 7.707], [7.126, 9.233, 9.679], [9.246, 5.063, 12.476], [7.997, 10.326, 7.588], [5.934, 3.531, 6.862], [3.774, 6.914, 6.291], [8.0, 2.299, 9.61], [1.604, 2.504, 11.24], [1.862, 8.889, 11.842], [7.532, 3.424, 6.804], [4.096, 5.791, 12.311], [3.947, 5.738, 9.042], [5.308, 9.598, 5.931], [4.627, 8.132, 5.58], [0.841, 7.464, 6.683], [4.285, 0.281, 5.514], [6.53, 1.538, 9.76], [6.718, 10.33, 11.905], [10.181, 6.598, 15.356], [9.446, 7.729, 14.448], [4.343, 5.45, 5.827], [10.465, 6.377, 9.378], [5.444, 6.284, 11.532], [8.316, 3.519, 10.624], [1.522, 6.295, 12.365], [2.496, 3.775, 11.766], [2.714, 5.812, 10.085], [10.312, 8.173, 13.166], [1.712, 0.873, 5.449], [9.687, 4.114, 11.234], [0.006, 2.976, 18.775], [3.723, 3.09, 22.673], [6.527, 8.28, 19.103], [0.792, 4.306, 17.216], [8.924, 8.337, 24.627], [1.302, 8.451, 19.173], [10.22, 3.086, 24.256], [2.309, 8.338, 23.155], [4.972, 3.086, 24.257], [6.444, 10.086, 22.865], [6.533, 1.55, 19.111], [5.29, 6.516, 18.944], [8.973, 6.585, 22.67], [9.179, 10.006, 20.465], [8.923, 1.339, 24.627], [10.22, 6.585, 24.255], [10.222, 10.085, 24.256], [7.557, 1.336, 23.152], [1.282, 4.873, 19.394], [2.6, 8.275, 20.946], [3.983, 3.117, 20.543], [2.462, 3.081, 19.145], [8.972, 10.085, 22.67], [3.674, 8.339, 24.631], [6.491, 4.873, 19.378], [5.93, 5.546, 15.368], [3.674, 4.843, 24.631], [2.308, 4.839, 23.156], [3.928, 6.632, 20.494], [5.105, 8.305, 20.712], [0.865, 4.836, 24.678], [3.674, 1.339, 24.63], [8.924, 4.838, 24.628], [1.195, 6.588, 22.866], [10.406, 8.367, 20.654], [8.974, 3.086, 22.669], [6.117, 8.335, 24.675], [10.367, 1.413, 20.837], [6.446, 3.086, 22.867], [7.643, 5.12, 16.752], [4.972, 10.085, 24.256], [1.395, 1.322, 19.534], [7.837, 8.358, 20.997], [6.116, 1.336, 24.678], [8.369, 1.193, 14.778], [1.195, 3.086, 22.868], [1.195, 10.088, 22.867], [7.558, 4.836, 23.152], [7.819, 3.264, 19.122], [2.307, 1.338, 23.156], [9.193, 6.59, 20.591], [7.526, 1.058, 17.516], [7.557, 8.337, 23.152], [4.107, 10.078, 20.546], [2.559, 4.917, 20.983], [5.297, 3.206, 18.878], [3.723, 10.088, 22.672], [4.971, 6.586, 24.256], [6.444, 6.586, 22.865], [3.724, 6.589, 22.671], [7.804, 4.868, 21.056], [7.821, 1.211, 20.778], [0.866, 8.337, 24.679], [7.836, 6.501, 19.113], [2.604, 1.331, 21.087], [9.128, 3.07, 20.589], [5.092, 4.844, 20.846], [10.34, 4.732, 20.786], [0.866, 1.336, 24.68], [2.451, 6.557, 18.87], [6.116, 4.835, 24.678], [0.668, 8.27, 17.312], [0.082, 10.385, 18.863], [9.004, 8.867, 15.506], [5.349, 9.236, 13.885], [8.434, 9.189, 18.689], [2.865, 3.412, 15.02], [6.734, 8.015, 17.111], [2.812, 4.565, 15.185], [9.231, 0.061, 16.948], [5.398, 7.754, 15.436], [8.927, 7.204, 17.251], [2.918, 2.275, 14.858], [6.188, 1.954, 14.599], [7.074, 5.095, 15.626], [5.058, 1.414, 20.722], [0.039, 2.23, 16.674], [7.269, 1.573, 14.693], [0.248, 3.167, 17.452], [3.399, 7.539, 15.834], [10.418, 6.414, 18.925], [2.606, 10.142, 19.118], [5.623, 10.133, 19.051], [7.773, 4.57, 14.583], [1.724, 6.599, 16.368]]}, "structure_after_r2SCAN": {"cell_angstrom": [10.5, 10.5, 30.0], "elements": "O Si O Si O O O O O O Si O Si O O O O Si O Si O O O Si O O Si O O O O Si Si Si O O Si O Si O O O O O O O Si Si Si O Si O Si Si O Si O O O O Si O Si Si O O O O O O Si O O Hf O O Hf Hf Hf Hf O Hf O O Hf O Hf Hf Hf Hf O Hf O O O Hf O O Hf Hf O O O O O O O O O O O Hf Hf O O O O O Hf O Hf Hf O Hf Hf O O O Hf O O O O O O O Hf O O O O O O O O O O C O O Y Y Y O O C O O C C O O O O O Y", "tags": "0111001110100100101001000110011000001110001100011101000001111011111110112112122221121222211112211221122221221212112122212112111222211211111212111111111111111111111111", "positions_angstrom": [[3.092, 1.121, 7.686], [0.791, 7.684, 11.964], [5.299, 5.888, 9.923], [5.407, 9.36, 12.271], [2.183, 6.984, 5.895], [3.866, 6.94, 7.936], [1.673, 2.294, 9.619], [10.478, 7.464, 10.566], [2.127, 1.079, 11.88], [9.058, 6.115, 8.604], [2.583, 10.16, 11.196], [5.565, 9.463, 7.528], [1.804, 0.98, 8.652], [0.117, 4.918, 10.15], [3.583, 2.873, 5.872], [0.832, 9.074, 6.534], [8.736, 0.895, 10.204], [8.568, 6.41, 7.094], [2.1, 10.224, 9.636], [7.041, 9.083, 8.09], [3.903, 4.361, 8.169], [7.978, 7.039, 13.654], [1.005, 6.893, 8.207], [4.42, 4.039, 6.655], [9.868, 6.897, 6.205], [5.675, 7.847, 11.688], [7.253, 0.178, 10.43], [9.535, 0.22, 5.526], [8.294, 2.97, 8.155], [0.133, 2.852, 11.723], [4.17, 9.978, 11.386], [8.001, 0.454, 6.058], [0.483, 0.132, 6.26], [3.167, 1.306, 6.081], [6.786, 10.088, 5.32], [8.024, 4.979, 6.471], [2.684, 5.371, 11.658], [6.683, 5.417, 12.087], [7.881, 5.506, 13.142], [7.524, 7.674, 7.336], [7.779, 2.079, 5.88], [0.487, 0.898, 7.707], [7.119, 9.227, 9.676], [9.257, 5.016, 12.461], [7.997, 10.326, 7.588], [5.934, 3.531, 6.862], [3.774, 6.914, 6.291], [8.004, 2.278, 9.601], [1.636, 2.485, 11.237], [1.875, 8.861, 11.832], [7.532, 3.424, 6.804], [4.114, 5.795, 12.288], [3.947, 5.738, 9.042], [5.308, 9.598, 5.931], [4.627, 8.132, 5.58], [0.841, 7.464, 6.683], [4.285, 0.281, 5.514], [6.53, 1.532, 9.749], [6.699, 10.329, 11.897], [9.96, 6.512, 15.266], [9.328, 7.691, 14.347], [4.343, 5.45, 5.827], [10.47, 6.357, 9.373], [5.459, 6.278, 11.499], [8.339, 3.481, 10.62], [1.53, 6.271, 12.36], [2.523, 3.759, 11.766], [2.714, 5.796, 10.082], [10.311, 8.146, 13.153], [1.712, 0.873, 5.449], [9.711, 4.079, 11.22], [-0.297, 2.899, 18.614], [3.426, 2.979, 22.511], [6.239, 8.183, 18.958], [0.556, 4.188, 17.056], [8.626, 8.225, 24.466], [1.014, 8.368, 19.048], [9.923, 2.974, 24.094], [2.012, 8.227, 22.993], [4.675, 2.975, 24.096], [6.146, 9.975, 22.704], [6.237, 1.45, 18.937], [5.001, 6.421, 18.786], [8.675, 6.474, 22.508], [8.888, 9.899, 20.318], [8.626, 1.227, 24.466], [9.923, 6.474, 24.094], [9.924, 9.974, 24.095], [7.26, 1.225, 22.99], [0.982, 4.774, 19.251], [2.307, 8.166, 20.786], [3.697, 3.015, 20.379], [2.169, 2.976, 18.989], [8.675, 9.974, 22.508], [3.377, 8.228, 24.469], [6.206, 4.773, 19.205], [5.777, 5.568, 15.125], [3.376, 4.731, 24.47], [2.01, 4.728, 22.994], [3.638, 6.525, 20.332], [4.808, 8.202, 20.562], [0.567, 4.725, 24.516], [3.376, 1.228, 24.468], [8.626, 4.726, 24.467], [0.898, 6.477, 22.705], [10.108, 8.256, 20.516], [8.677, 2.975, 22.508], [5.82, 8.224, 24.514], [10.091, 1.32, 20.684], [6.148, 2.974, 22.705], [7.34, 5.039, 16.646], [4.674, 9.974, 24.095], [1.108, 1.221, 19.374], [7.539, 8.255, 20.837], [5.819, 1.224, 24.517], [8.116, 1.094, 14.633], [0.897, 2.975, 22.707], [0.898, 9.977, 22.706], [7.261, 4.725, 22.99], [7.524, 3.158, 18.97], [2.01, 1.226, 22.994], [8.896, 6.477, 20.441], [7.227, 0.96, 17.342], [7.26, 8.225, 22.991], [3.821, 9.984, 20.39], [2.27, 4.81, 20.822], [5.001, 3.104, 18.709], [3.426, 9.976, 22.51], [4.674, 6.474, 24.094], [6.147, 6.474, 22.703], [3.426, 6.478, 22.51], [7.512, 4.765, 20.888], [7.538, 1.094, 20.598], [0.568, 8.225, 24.518], [7.547, 6.408, 18.965], [2.322, 1.222, 20.92], [8.836, 2.961, 20.434], [4.804, 4.74, 20.677], [10.052, 4.618, 20.644], [0.568, 1.224, 24.518], [2.169, 6.444, 18.717], [5.819, 4.724, 24.516], [0.42, 8.171, 17.186], [-0.196, 10.271, 18.735], [8.827, 8.813, 15.388], [5.203, 9.291, 13.829], [8.155, 9.094, 18.539], [2.637, 3.354, 14.901], [6.475, 7.92, 16.968], [2.554, 4.52, 14.956], [8.966, -0.006, 16.82], [5.118, 7.74, 15.312], [8.662, 7.134, 17.126], [2.727, 2.207, 14.844], [5.969, 1.974, 14.544], [6.874, 5.071, 15.476], [4.781, 1.32, 20.566], [-0.183, 2.1, 16.54], [7.03, 1.528, 14.603], [-0.004, 3.06, 17.303], [3.136, 7.456, 15.704], [10.128, 6.312, 18.784], [2.329, 10.043, 18.962], [5.324, 10.031, 18.898], [7.66, 4.564, 14.492], [1.488, 6.501, 16.286]]}, "run_times": ["melt and quench of 2 cells with the learned potential PET-MAD, 64 runs (166 atoms): 2,106 to 6,745 s each on 4 vCPUs (AMD EPYC, Intel Xeon).", "r²SCAN relaxation, 125 runs (166 atoms): 161 to 999 s each on 16 vCPUs (AMD EPYC, Intel Xeon).", "HSE06 single point, 4 runs (166 atoms): 435 to 1,223 s each on 16 vCPUs (AMD EPYC, Intel Xeon)."]}